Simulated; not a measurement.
{"formula": "Na2ZnB6O11", "space_group": "C2/c", "property": "lattice thermal conductivity", "of": {"temperature_K": 600}, "method": {"name": "the phonons' Boltzmann equation with three-phonon, four-phonon and isotope scattering, and wave-like tunnelling between branches, on forces from r²SCAN", "program": "The DFT code, phono3py 4.13 and FourPhonon 1.3, with our own scripts for the force constants", "known_error": "In our tests near 300 K, some in PBEsol, crystals that were too anharmonic for this method or had imaginary modes came out at 0.3 to 4 times the measured value."}, "notes": ["The crystal is taken as perfectly ordered, and any mixing of its elements on one kind of site, as in a solid solution, would usually lower the conductivity, and greatly if their masses differ widely.", "An element's sites are numbered in the order in which the structure lists them.", "Wavevectors q are in the reciprocal axes of the conventional cell.", "The remaining notes are on the crystal's structure and ground state.", "The gap in r²SCAN is typically 20 to 30% too narrow, by our tests."], "caution": "Some of these results are doubtful; see the notes after them.", "values": {"conductivity_W_per_m_K": null}, "structure": {"cell": {"a": 10.679, "b": 7.397, "c": 11.443, "beta": 111.96}, "sites": [["Na", "8f", 0.1441, 0.0874, 0.0352], ["Zn", "4e", 0, 0.3663, 0.25], ["B", "8f", 0.0931, 0.2981, 0.5118], ["B", "8f", 0.1188, 0.2937, 0.7361], ["B", "8f", 0.2356, 0.476, 0.1517], ["O", "4e", 0, 0.6274, 0.25], ["O", "8f", 0.022, 0.2351, 0.3962], ["O", "8f", 0.084, 0.2078, 0.6131], ["O", "8f", 0.1772, 0.4493, 0.5315], ["O", "8f", 0.1863, 0.1711, 0.8413], ["O", "8f", 0.2095, 0.453, 0.7496]], "relaxed_in": "r²SCAN", "starting_structure": "a calculated one from the Materials Project"}, "ground_state": {"method": "r²SCAN", "program": "dft", "energy_above_hull_meV_per_atom": 8, "magnetic_order": "none"}, "notes_on_the_results": {"notes": ["The conductivity isn't settled, since the calculation gives its phonons a mean width of 11.7% of their frequencies, which is too wide for the method, whose limit is 8%. That width may be the method's error, since the crystal has stiff bonds, with phonons up to 1534 cm⁻¹, and where such bonds swing, as in a molecular ion, this method can overstate four-phonon scattering. Without four-phonon scattering, whose calculated rates are unsure once they are so high, the mean width would be 5.0%. The fitted force constants give no imaginary phonon.", "The solution itself came to 1.14 W/(m K), as a mean over directions. That and the figures below may be far off, and count as no values. In our tests, crystals that were too anharmonic mostly came out at 0.4 to 0.9 times their measured conductivities, but CuI at 4 times. The force constants were fitted to the forces in 70 randomly displaced supercells, with Born charges found by perturbation theory with r²SCAN.", "By direction, the solution came to 1.05 W/(m K) along a, 1.20 along b and 1.16 along c.", "The heat capacity is 3.19 MJ/(m³ K). In displacements as large as classical thermal motion's, the cubic forces are 17% of the harmonic ones. The strongest bonds set that figure, which says little of a loosely held atom. Over all the modes, most of which carry little heat, the phonons' widths are on average 11.7% of their frequencies, and would be 5.0% without four-phonon scattering. Four-phonon collisions make 43% of the scattering of those that carry the heat.", "Half of the heat is carried by phonons below 86 cm⁻¹, and nine tenths below 866, in a spectrum that reaches 1534 and whose widest gap runs from 1126 to 1247. Half is carried by free paths of over 0.77 nm, in modes that hold 2.4% of the heat capacity. Half is carried by phonons that are faster than 2.1 km/s, and half by those that live longer than 0.41 ps. These medians follow whichever modes still carry the heat, so more scattering can raise them.", "By frequency, in steps of 200 cm⁻¹ from zero, the shares of the heat are 65, 6, 9, 8, 5 and 3%, with 3% above 1200. By branch, counted from the lowest at each wavevector, the first 6 carry 7, 9, 11, 8, 8 and 3%, and the other 114 together 54%.", "These are the 8 modes with the largest shares of the heat on this mesh of 150 wavevectors, each with its number of equivalent wavevectors, its frequency, speed and lifetime, and their joint share: branch 7 at q = (0, 0, 1/3), ×2, 77 cm⁻¹, 6.2 km/s, 1.6 ps, 5.1%; branch 2 at q = (1/5, 1/5, 0), ×4, 29 cm⁻¹, 3.1 km/s, 2.1 ps, 2.7%; branch 3 at q = (0, 1/5, 1/3), ×4, 53 cm⁻¹, 4.7 km/s, 0.73 ps, 2.2%; branch 1 at q = (1/5, 0, 0), ×2, 17 cm⁻¹, 5.9 km/s, 1.1 ps, 2.0%; branch 5 at q = (1/5, 1/5, 0), ×4, 72 cm⁻¹, 4.2 km/s, 0.82 ps, 1.9%; branch 3 at q = (3/5, 1/5, 0), ×4, 57 cm⁻¹, 3.5 km/s, 1.1 ps, 1.3%; branch 3 at q = (0, 2/5, 1/3), ×4, 76 cm⁻¹, 3.8 km/s, 0.88 ps, 1.3%; branch 1 at q = (2/5, 0, 0), ×2, 35 cm⁻¹, 5.2 km/s, 0.95 ps, 1.2%. The modes nearest Γ also stand for the longer waves that the mesh misses, so their shares, and those of the lowest frequencies, depend on the mesh. The four-phonon rates are sampled at random, so the lifetime and share of a mode that is scattered mostly that way can be far off.", "It would be 39% higher without four-phonon scattering, 1% higher with one isotope of each element, and the same by relaxation times, which treat every collision as resisting the flow. Tunnelling between modes gives 72% of it, or 0.83 W/(m K), which is left out of the shares of the heat above. Our own correction for the longest sound waves, which phono3py's mesh samples poorly, gives 3% of the conductivity. In grains of 100 nm, whose walls scatter every phonon, it is 1.14 W/(m K), or 100% as much. That includes 0.83 W/(m K) of tunnelling, which was calculated again with the walls' scattering added to the modes' widths. Of the heat in those grains, tunnelling aside, half is carried below 87 cm⁻¹ and nine tenths below 869, and the lowest three branches carry 27%. With tunnelling, the conductivity within such a grain is 1.05 W/(m K) along a, 1.19 along b and 1.15 along c. Tunnelling isn't calculated again for the mean values without four-phonon scattering and with one isotope of each element, but is held at 0.83 W/(m K).", "By the fitted force constants, the lowest optical mode at Γ is 41 cm⁻¹, moving the atoms mostly along a, with 59% of its kinetic energy on Zn and 33% on O (14% on O6); and the lowest mode of the waves that double the cell, at q = (0, 0, 1/2), is 20 cm⁻¹, with 58% of its kinetic energy on O (15% on O6 and 12% on O3), 20% on B, 12% on Zn and 11% on Na. Under 40 cm⁻¹ the fit can be off by tens of cm⁻¹, and can hide a weak instability. A mode can be low because its atoms are heavy, so these shares needn't show which atom is held most loosely.", "At 600 K its phonons are strongly damped. Heat then also shifts their frequencies, which is left out, and can change the value by a third or more. The widths and the four-phonon share may be too high, and the conductivity too low, since the crystal has stiff bonds, with phonons up to 1534 cm⁻¹, and where such bonds swing, as in a molecular ion, this method can overstate four-phonon scattering.", "A separate calculation of its harmonic spectrum, by frozen waves, found no imaginary mode at its own wavevectors.", "The remaining notes are on the crystal's structure and ground state.", "The crystal's relaxation began in space group Cc with 40 atoms in the primitive cell, and ended within 0.03 Å of the higher symmetry of space group C2/c."]}, "run_times": {"this_property": ["Drawing of randomly displaced supercells: 6 s on 4 vCPUs (Intel Xeon).", "r²SCAN single point, 74 runs: from 9 s (120 atoms, 2 k-points) to 59 s (200 atoms, 4 k-points) on 16 vCPUs, summing to 32 min.", "r²SCAN DFPT permittivity and Born charges with their ground state (40 atoms, 30 k-points, further k-points of its own for the field's response): 48 s on 16 vCPUs (Intel Xeon).", "phono3py and FourPhonon, phonon Boltzmann transport with three-phonon scattering and randomly sampled four-phonon processes, after a fit of force constants to given forces (40 atoms, 150 three-phonon q-points): 15 min on 16 vCPUs (AMD EPYC).", "Together these used 13 vCPU-hours."]}}